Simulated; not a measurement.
{"formula": "WMo3S8", "space_group": "P-6m2", "property": "effective masses", "method": {"name": "r²SCAN+rVV10 without spin–orbit coupling or phonons, as the bare bands' conductivity masses, averaged over each edge's carriers at 300 K", "program": "The DFT code and BoltzTraP2 26.3.1", "known_error": "In our tests against HSE06 with spin–orbit coupling, r²SCAN's mean masses were 8% off for the electrons of 12 semiconductors and 13% off for the holes of nine, which were mostly too light."}, "notes": ["A carrier's mass is the harmonic mean over directions.", "The distance to the next band is the least at one k-point, among the states within 0.1 eV of the edge.", "A density-of-states mass gives the effective density of states at 300 K, and can lie under the conductivity mass where a band isn't parabolic.", "Spin–orbit coupling on its heavy atoms can change the masses markedly.", "Coordinates of k are in the reciprocal axes of the conventional cell."], "caution": "Some of these results are doubtful; see the notes after them.", "structure": {"cell": {"a": 3.172, "c": 24.897}, "sites": [["W", "1a", 0, 0, 0], ["Mo", "1b", 0, 0, 0.5], ["Mo", "2h", "1/3", "2/3", 0.2503], ["S", "2g", 0, 0, 0.1878], ["S", "2g", 0, 0, 0.3128], ["S", "2h", "1/3", "2/3", 0.0627], ["S", "2h", "1/3", "2/3", 0.4375]], "relaxed_in": "r²SCAN+rVV10", "starting_structure": "a calculated one from the Alexandria database"}, "values": {"electron_mass_mₑ": 0.76, "electron_masses_by_direction_mₑ": {"in the ab plane": 0.6, "along c": 1.6}, "electron_density_of_states_mass_mₑ": 3.2, "effective_density_of_conduction_states_at_300_K_per_cm3": 1.4e+20, "conduction_bottom_at": "near k = (0.18, 0.18, 0)", "distance_to_the_next_conduction_band_eV": 0.0, "hole_mass_mₑ": 0.91, "hole_masses_by_direction_mₑ": {"in the ab plane": 0.69, "along c": 2.6}, "hole_density_of_states_mass_mₑ": 0.81, "effective_density_of_valence_states_at_300_K_per_cm3": 1.8e+19, "valence_top_at": "Γ", "distance_to_the_next_valence_band_eV": 0.09}, "ground_state": {"method": "r²SCAN+rVV10", "program": "dft", "energy_above_hull_meV_per_atom": 0, "magnetic_order": "none"}, "notes_on_the_results": {"notes": ["HSE06 puts the conduction bottom at K, so the electrons' masses may differ from these.", "The remaining notes are on the crystal's structure and ground state.", "The crystal's relaxation began in space group P3m1 with 12 atoms in the primitive cell, and ended within 0.03 Å of the higher symmetry of space group P-6m2.", "At its size, the gap in r²SCAN+rVV10 is typically 20 to 40% too narrow, by our tests, and can be under half the real one."]}, "run_times": {"this_property": ["r²SCAN+rVV10 single point with band energies (12 atoms, 49 k-points, bands at 42 k-points): 16 s on 4 vCPUs (AMD EPYC).", "r²SCAN+rVV10 single point with band energies, 4 runs (12 atoms, 49 k-points): from 11 s (bands at 181 k-points) to 18 s (bands at 320 k-points) on 16 vCPUs (AMD EPYC), summing to 57 s.", "BoltzTraP2, band interpolation and Boltzmann transport (12 atoms, 7 bands, 332 irreducible k-points): 5 s on 4 vCPUs (Intel Xeon).", "Together these used 17 vCPU-minutes."]}}